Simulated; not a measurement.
{"series": "Binding of C₂O₄²⁻, to give Fe(II) with n × oxalate, at a net charge of +2 − 2n", "what_changes": "the number of ligands, n", "about": "These values are gathered from the members' own records, and the series may have further members that aren't given here. A pair of members is compared in the methods that have both. The methods disagree on it if two put it in opposite orders, each by more than any stated margin, and it's otherwise too close to tell if one is within that margin. Signs are counted likewise. A percentage is null where the mean size is within the margin. Agreement between methods doesn't show that they're right.", "quantities": [{"quantity": "log₁₀ K of binding, with 12 outer waters", "methods_and_checks": ["Single points in def2-TZVPD and SMD water, with any CCSD(T) in a local approximation (DLPNO) and near its basis limit, on B3LYP-D4's structures and vibrations of the lowest forms that a learned potential proposed, at 25 °C. Any CCSD(T) has ωB97M-V's outer waters. All methods share their arrangements, which scatter by about 6 kJ/mol a solute, so small differences between members may be chance. Against 553 binding constants that were measured, or follow from measured constants, ωB97M-V's values with 12 outer waters were 2.5 powers of ten off on average (50% of their mean size), with a mean error of +1.8. The other methods' average misses were: PBE0-D3(BJ) 3.3, r²SCAN-D4 2.9, CCSD(T) 2.5 (on 131). Between like-charged cases that differ only in the ion or the ligand, the 2741 changes were off by 67% of their measured mean size, and 92% of the 1754 of a power of ten or more had the right sign. Within one oxidation state, the 2708 changes were off by 67% of their measured mean size, and 92% of the 1736 of a power of ten or more had the right sign. The check of ωB97M-V, whose marks were 2 powers of ten, 50% and 85%, was missed."], "members": [{"member": "n = 1", "note": "[Fe(H₂O)₆]²⁺ + C₂O₄²⁻ ⇌ [Fe(C₂O₄)(H₂O)₄] + 2 H₂O.", "ωB97M-V": 6.3, "PBE0-D3(BJ)": 7.1, "r²SCAN-D4": 6.7}, {"member": "n = 2", "note": "[Fe(C₂O₄)(H₂O)₄] + C₂O₄²⁻ ⇌ [Fe(C₂O₄)₂(H₂O)₂]²⁻ + 2 H₂O.", "ωB97M-V": 3.5, "PBE0-D3(BJ)": 4.0, "r²SCAN-D4": 4.3}], "agreement": {"margin": 0.5, "all methods": {"on_each_member's_sign": {"agree": 2, "disagree": 0}, "on_each_pair's_order": {"agree": 1, "disagree": 0}}, "PBE0-D3(BJ) against ωB97M-V": {"on_each_member's_sign": {"agree": 2, "disagree": 0}, "on_each_pair's_order": {"agree": 1, "disagree": 0}, "mean_difference": 0.65, "mean_absolute_difference_as_percent_of_the_mean_size": 13.3, "mean_absolute_difference_in_changes_between_members_as_percent_of_their_mean_size": 10.7}, "r²SCAN-D4 against ωB97M-V": {"on_each_member's_sign": {"agree": 2, "disagree": 0}, "on_each_pair's_order": {"agree": 1, "disagree": 0}, "mean_difference": 0.6, "mean_absolute_difference_as_percent_of_the_mean_size": 12.2, "mean_absolute_difference_in_changes_between_members_as_percent_of_their_mean_size": 14.3}}}, {"quantity": "log₁₀ K of binding, with no outer waters", "methods_and_checks": ["Single points in def2-TZVPD and SMD water, with any CCSD(T) in a local approximation (DLPNO) and near its basis limit, on B3LYP-D4's structures and vibrations of the lowest forms that a learned potential proposed, at 25 °C. Each species' form was chosen by ωB97M-V, allowing for outer waters, and so needn't be its lowest without them, or in another method. Against 553 binding constants that were measured, or follow from measured constants, ωB97M-V's values with no outer waters were 9.3 powers of ten off on average (185% of their mean size), with a mean error of +9.3. The other methods' average misses were: PBE0-D3(BJ) 10.0, r²SCAN-D4 10.1, LC-ωPBE-D3(BJ) 10.4, CCSD(T) 9.1 (on 188). Between like-charged cases that differ only in the ion or the ligand, the 2741 changes were off by 121% of their measured mean size, and 93% of the 1754 of a power of ten or more had the right sign. Within one oxidation state, the 2708 changes were off by 120% of their measured mean size, and 93% of the 1736 of a power of ten or more had the right sign. The check of ωB97M-V, whose marks were 2 powers of ten, 50% and 85%, was missed."], "members": [{"member": "n = 1", "note": "[Fe(H₂O)₆]²⁺ + C₂O₄²⁻ ⇌ [Fe(C₂O₄)(H₂O)₄] + 2 H₂O.", "ωB97M-V": 13.7, "PBE0-D3(BJ)": 13.4, "r²SCAN-D4": 14.3, "LC-ωPBE-D3(BJ)": 14.0}, {"member": "n = 2", "note": "[Fe(C₂O₄)(H₂O)₄] + C₂O₄²⁻ ⇌ [Fe(C₂O₄)₂(H₂O)₂]²⁻ + 2 H₂O.", "ωB97M-V": 10.3, "PBE0-D3(BJ)": 9.8, "r²SCAN-D4": 10.4, "LC-ωPBE-D3(BJ)": 10.4}], "agreement": {"margin": 0.5, "all methods": {"on_each_member's_sign": {"agree": 2, "disagree": 0}, "on_each_pair's_order": {"agree": 1, "disagree": 0}}, "PBE0-D3(BJ) against ωB97M-V": {"on_each_member's_sign": {"agree": 2, "disagree": 0}, "on_each_pair's_order": {"agree": 1, "disagree": 0}, "mean_difference": -0.4, "mean_absolute_difference_as_percent_of_the_mean_size": 3.3, "mean_absolute_difference_in_changes_between_members_as_percent_of_their_mean_size": 5.9}, "r²SCAN-D4 against ωB97M-V": {"on_each_member's_sign": {"agree": 2, "disagree": 0}, "on_each_pair's_order": {"agree": 1, "disagree": 0}, "mean_difference": 0.35, "mean_absolute_difference_as_percent_of_the_mean_size": 2.9, "mean_absolute_difference_in_changes_between_members_as_percent_of_their_mean_size": 14.7}, "LC-ωPBE-D3(BJ) against ωB97M-V": {"on_each_member's_sign": {"agree": 2, "disagree": 0}, "on_each_pair's_order": {"agree": 1, "disagree": 0}, "mean_difference": 0.2, "mean_absolute_difference_as_percent_of_the_mean_size": 1.7, "mean_absolute_difference_in_changes_between_members_as_percent_of_their_mean_size": 5.9}}}, {"quantity": "the product's shortest bond from the centre to that ligand, in Å", "methods_and_checks": ["B3LYP-D4 in C-PCM water, with no outer waters. Each species' form was chosen by ωB97M-V, allowing for outer waters, and so needn't be its lowest without them, or in another method."], "members": [{"member": "n = 1", "note": "In [Fe(C₂O₄)(H₂O)₄].", "B3LYP-D4": 2.066}, {"member": "n = 2", "note": "In [Fe(C₂O₄)₂(H₂O)₂]²⁻.", "B3LYP-D4": 2.089}]}]}